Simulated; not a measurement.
{"material": "I4/mcm Ta₂Ni(101) on Pmmn Ag₃Sn(100)", "family": "joints between two conductors", "design": {"substrate": "Ag3Sn", "film": "Ta2Ni", "fit": 1}, "method": "One abrupt interface between two stoichiometric slabs in vacuum, at 0 K, with the film strained to the substrate. Each crystal was relaxed beforehand in r²SCAN+rVV10 in VASP. The learned potential PET-MAD ranked its faces and endings, and with D3 chose the arrangement, and but for a ferromagnet set the film's thinning and inner displacements and each slab's far face, which DFT holds as they are. r²SCAN+rVV10 in our DFT code (PAW, 480 eV, dipole correction) relaxed up to 6 Å on each side of the interface, and the same atoms of each slab alone, for up to three pairs of endings. The values are those of the pair with the highest work of separation less what its two cuts cost in the potential.", "check_against_measurements": {"summary": "The works were compared with published values for 30 pairs. The 6 pairs of solid elements, whose values rest on estimated surface energies, were 0.27 J/m² off (root mean square), but the 24 of a metal on a carbide, nitride or boride, mostly measured as liquid drops and then raised by 28% (the median by which the solid metals' calculated surface energies exceed their liquids' measured surface tensions), were 1.3 J/m² too high on average, and their differences hardly beat predicting none (1.15 against 1.26 J/m²). The work functions of 41 faces, nearly all of elements, were 0.31 eV off, and 0.11 eV too low on average. Works between other compounds, and the distance, are unchecked. About a fifth of the library was added after this comparison: most of its magnets, ordered alloys and semimetals, every crystal of over 24 atoms, and those with Pr, Nd or a noble gas.", "properties": {"work of separation": {"bar": "missed, with an error in a change of 1.18 J/m², against a bar of 0.45 and 1.44 for predicting no change", "least_change_taken_as_resolved": "1.45 J/m²"}, "contact potential": {"bar": "missed, with an error in a change of 0.41 eV, against a bar of 0.30 and 0.82 for predicting no change", "least_change_taken_as_resolved": "0.45 eV"}}}, "warnings": ["Nothing tests whether the two crystals would react, or whether this interface could be grown. Other faces, endings or oxygen contents can give very different values."], "caution": "Some of these results are doubtful; see the notes after them.", "substrate": {"formula": "Ag3Sn", "space_group": "Pmmn", "lattice_lengths_A": [4.764, 6.022, 5.165], "face": "(100)", "cells_in_the_ending": 1, "outer_planes_before_relaxing": "Ag₃Sn, Ag₃Sn at 2.4 Å", "bare_work_function_eV": 4.62}, "film": {"formula": "Ta2Ni", "space_group": "I4/mcm", "lattice_lengths_A": [6.167, 6.167, 4.831], "face": "(101)", "cells_in_the_ending": 1, "outer_planes_before_relaxing": "Ta, Ni at 0.3 Å, Ta at 0.7 Å, Ta at 1.9 Å", "bare_work_function_eV": 4.48}, "fit": "4 cells of Ta₂Ni(101) on 3 of Ag₃Sn(100), with [010] along [010], in 93.3 Å² and 144 atoms; the film is strained by −1.1% and −2.4% in the plane and +1.5% along its normal", "values": {"work_of_separation_J_per_m2": 3.05, "shortest_distance_across_A": 2.6, "contact_potential_eV": -0.15}, "standard_errors": {}, "definitions": {"work_of_separation_J_per_m2": "The energy to part the interface into two relaxed slabs, with the film still strained.", "shortest_distance_across_A": "The shortest distance between an atom of the substrate and one of the film.", "contact_potential_eV": "The film's work function less the substrate's, on the bare faces that join."}, "search": ["the learned potential PET-MAD, with D3's dispersion, relaxed 48 placings of 3 pairs of endings, and has a work of separation of 3.28 J/m² for this one", "Ag₃Sn ends, before relaxing and in one cell of its face, in Ag₃Sn, Ag₃Sn at 2.4 Å", "Ta₂Ni ends, before relaxing and in one cell of its face, in Ta, Ni at 0.3 Å, Ta at 0.7 Å, Ta at 1.9 Å"], "other_endings": ["in the same DFT with Ta₂Ni ending in Ni, Ta at 0.3 Å, Ta at 1.6 Å, Ni at 1.9 Å, which ranks 0.36 J/m² behind: contact potential −0.63 eV and work of separation 3.00 J/m²", "in the same DFT with Ta₂Ni ending in Ta, Ta at 1.2 Å, Ni at 1.6 Å, Ta at 1.9 Å, which ranks 0.67 J/m² behind: contact potential −1.23 eV and work of separation 2.68 J/m²"], "bonding": "shortest distance across 2.60 Å (Ni–Sn, the film's atom first); contacts within 1.17 times their covalent radii and 0.7 Å of both atoms' shortest: Ni–Sn 3.2 per nm² at 2.60–2.77 Å, Ni–Ag 9.6 per nm² at 2.61–2.83 Å, Ta–Ag 22.5 per nm² at 2.74–3.42 Å, Ta–Sn 12.9 per nm² at 2.79–3.26 Å", "structure": {"cell_A": [[0.0, 6.022, 0.0], [-15.496, 0.0, 0.0], [0.0, 0.0, 38.4]], "symbols": "Ag Ag Ag Sn Ag Ag Ag Sn Ag Ag Ag Sn Ag Ag Ag Sn Ag Ag Ag Sn Ag Ag Ag Sn Ag Ag Ag Sn Ag Ag Ag Sn Ag Ag Ag Sn Ag Ag Ag Sn Ag Ag Ag Sn Ag Ag Ag Sn Ag Ag Ag Sn Ag Ag Ag Sn Ag Ag Ag Sn Ta Ni Ta Ta Ni Ta Ta Ni Ta Ta Ni Ta Ta Ni Ta Ta Ni Ta Ta Ni Ta Ta Ni Ta Ta Ni Ta Ta Ni Ta Ta Ni Ta Ta Ni Ta Ta Ni Ta Ta Ni Ta Ta Ni Ta Ta Ni Ta Ta Ni Ta Ta Ni Ta Ta Ni Ta Ta Ni Ta Ta Ni Ta Ta Ni Ta Ta Ni Ta Ta Ni Ta Ta Ni Ta Ta Ni Ta Ta Ni Ta Ta Ni Ta", "substrate_atoms": 60, "positions_from_the_learned_potential_A": [[-9.43, 3.01, 7.54], [-6.88, 4.54, 7.56], [-6.88, 1.49, 7.56], [-9.43, 0.0, 7.3], [-6.02, 0.0, 9.91], [-8.62, 4.56, 9.9], [-8.62, 1.46, 9.9], [-6.06, 3.01, 9.92], [-9.44, 3.01, 12.31], [-6.91, 4.52, 12.31], [-6.91, 1.51, 12.31], [-9.46, 0.0, 12.31], [-6.03, 0.05, 14.79], [-8.61, 4.52, 14.63], [-8.59, 1.5, 14.89], [-6.04, 3.09, 14.66], [-10.23, 4.58, 17.1], [-7.77, 5.63, 16.97], [-6.45, 1.99, 17.13], [-9.25, 1.86, 17.88], [-4.26, 3.01, 7.54], [-1.72, 4.54, 7.56], [-1.72, 1.49, 7.56], [-4.27, 0.0, 7.3], [-0.85, 0.0, 9.91], [-3.46, 4.56, 9.9], [-3.45, 1.46, 9.9], [-0.89, 3.01, 9.92], [-4.27, 3.01, 12.31], [-1.74, 4.52, 12.31], [-1.74, 1.51, 12.31], [-4.3, 0.0, 12.31], [-0.94, 5.96, 14.57], [-3.52, 4.47, 14.6], [-3.43, 1.34, 14.72], [-1.06, 3.0, 14.98], [-3.89, 2.88, 16.94], [-2.58, 5.46, 17.01], [-1.49, 2.09, 17.88], [-5.29, 5.05, 17.93], [-14.59, 3.01, 7.54], [-12.05, 4.54, 7.56], [-12.05, 1.49, 7.56], [-14.6, 0.0, 7.3], [-11.18, 0.0, 9.91], [-13.79, 4.56, 9.9], [-13.79, 1.46, 9.9], [-11.22, 3.01, 9.92], [-14.6, 3.01, 12.31], [-12.07, 4.52, 12.31], [-12.07, 1.51, 12.31], [-14.63, 0.0, 12.31], [-11.21, 0.09, 14.92], [-13.76, 4.46, 14.78], [-13.73, 1.4, 14.63], [-11.15, 3.16, 14.6], [-14.51, 2.66, 16.93], [-12.89, 4.84, 17.71], [-11.9, 2.09, 16.96], [-15.29, 5.95, 17.03], [-11.85, 3.81, 31.1], [-10.32, 5.84, 30.96], [-12.69, 0.8, 30.48], [-14.2, 4.91, 29.34], [-8.83, 5.86, 28.98], [-11.17, 4.92, 28.68], [-12.7, 0.8, 27.43], [-15.08, 5.89, 27.09], [-9.71, 0.82, 26.73], [-11.23, 4.92, 25.52], [-13.6, 5.87, 25.17], [-12.11, 1.91, 24.83], [-9.75, 0.8, 23.61], [-12.12, 5.87, 23.26], [-14.5, 0.82, 22.92], [-12.16, 1.89, 21.68], [-10.63, 5.81, 21.35], [-13.05, 4.91, 21.04], [-14.5, 0.84, 19.78], [-9.16, 5.77, 19.37], [-11.52, 0.62, 19.24], [-0.23, 0.8, 31.1], [-14.2, 2.83, 30.96], [-1.07, 3.81, 30.48], [-2.58, 1.9, 29.34], [-12.7, 2.85, 28.98], [-15.04, 1.91, 28.68], [-1.07, 3.81, 27.43], [-3.46, 2.88, 27.09], [-13.58, 3.83, 26.73], [-15.1, 1.91, 25.52], [-1.98, 2.86, 25.17], [-0.48, 4.92, 24.83], [-13.62, 3.82, 23.61], [-0.5, 2.89, 23.25], [-2.88, 3.85, 22.91], [-0.54, 4.96, 21.68], [-14.51, 2.86, 21.32], [-1.41, 1.97, 21.01], [-2.91, 3.91, 19.76], [-13.03, 2.81, 19.34], [-15.35, 3.92, 19.23], [-4.1, 3.81, 31.1], [-2.57, 5.84, 30.96], [-4.94, 0.8, 30.48], [-6.45, 4.91, 29.34], [-1.08, 5.86, 28.98], [-3.42, 4.92, 28.68], [-4.95, 0.8, 27.43], [-7.33, 5.89, 27.09], [-1.96, 0.82, 26.73], [-3.48, 4.92, 25.52], [-5.85, 5.87, 25.17], [-4.36, 1.91, 24.83], [-1.99, 0.83, 23.6], [-4.37, 5.9, 23.26], [-6.75, 0.81, 22.91], [-4.41, 1.95, 21.68], [-2.89, 5.91, 21.3], [-5.28, 4.95, 21.03], [-6.81, 0.82, 19.8], [-1.37, 5.93, 19.34], [-3.7, 0.96, 19.19], [-7.98, 0.8, 31.1], [-6.45, 2.83, 30.96], [-8.81, 3.81, 30.48], [-10.32, 1.9, 29.34], [-4.95, 2.85, 28.98], [-7.29, 1.91, 28.68], [-8.82, 3.81, 27.43], [-11.21, 2.88, 27.09], [-5.83, 3.83, 26.73], [-7.35, 1.91, 25.52], [-9.72, 2.86, 25.17], [-8.23, 4.92, 24.83], [-5.87, 3.83, 23.6], [-8.25, 2.87, 23.26], [-10.63, 3.79, 22.92], [-8.28, 4.91, 21.69], [-6.77, 2.86, 21.32], [-9.16, 1.88, 21.03], [-10.71, 3.73, 19.81], [-5.27, 2.88, 19.37], [-7.64, 3.79, 19.19]], "relaxed_positions_A": [[-9.43, 3.01, 7.54], [-6.88, 4.54, 7.56], [-6.88, 1.49, 7.56], [-9.43, 0.0, 7.3], [-6.02, 0.0, 9.91], [-8.62, 4.56, 9.9], [-8.62, 1.46, 9.9], [-6.06, 3.01, 9.92], [-9.44, 3.01, 12.31], [-6.91, 4.52, 12.31], [-6.91, 1.51, 12.31], [-9.46, 0.0, 12.31], [-6.03, 0.02, 14.78], [-8.57, 4.5, 14.66], [-8.58, 1.47, 14.85], [-5.99, 3.04, 14.61], [-10.26, 4.64, 17.13], [-7.8, 5.69, 17.0], [-6.46, 2.04, 17.14], [-9.27, 1.89, 17.92], [-4.26, 3.01, 7.54], [-1.72, 4.54, 7.56], [-1.72, 1.49, 7.56], [-4.27, 0.0, 7.3], [-0.85, 0.0, 9.91], [-3.46, 4.56, 9.9], [-3.45, 1.46, 9.9], [-0.89, 3.01, 9.92], [-4.27, 3.01, 12.31], [-1.74, 4.52, 12.31], [-1.74, 1.51, 12.31], [-4.3, 0.0, 12.31], [-0.94, 5.96, 14.58], [-3.5, 4.46, 14.6], [-3.43, 1.36, 14.74], [-1.0, 2.98, 14.87], [-3.88, 2.9, 16.98], [-2.64, 5.52, 17.0], [-1.51, 2.07, 17.9], [-5.34, 5.05, 17.95], [-14.59, 3.01, 7.54], [-12.05, 4.54, 7.56], [-12.05, 1.49, 7.56], [-14.6, 0.0, 7.3], [-11.18, 0.0, 9.91], [-13.79, 4.56, 9.9], [-13.79, 1.46, 9.9], [-11.22, 3.01, 9.92], [-14.6, 3.01, 12.31], [-12.07, 4.52, 12.31], [-12.07, 1.51, 12.31], [-14.63, 0.0, 12.31], [-11.2, 0.08, 14.88], [-13.75, 4.45, 14.79], [-13.72, 1.39, 14.63], [-11.11, 3.16, 14.58], [-14.53, 2.62, 16.95], [-12.94, 4.83, 17.71], [-11.9, 2.08, 16.94], [-15.35, 5.91, 17.08], [-11.81, 3.84, 31.16], [-10.29, 5.88, 31.02], [-12.65, 0.83, 30.54], [-14.16, 4.95, 29.4], [-8.79, 5.9, 29.04], [-11.13, 4.96, 28.75], [-12.66, 0.84, 27.49], [-15.04, 5.93, 27.15], [-9.67, 0.85, 26.79], [-11.19, 4.96, 25.58], [-13.56, 5.91, 25.23], [-12.07, 1.95, 24.89], [-9.74, 0.84, 23.66], [-12.11, 5.9, 23.3], [-14.49, 0.84, 22.95], [-12.15, 1.92, 21.69], [-10.64, 5.85, 21.4], [-13.05, 4.93, 21.07], [-14.53, 0.84, 19.83], [-9.19, 5.8, 19.43], [-11.56, 0.6, 19.25], [-0.19, 0.83, 31.16], [-14.16, 2.87, 31.02], [-1.03, 3.84, 30.54], [-2.54, 1.94, 29.4], [-12.66, 2.89, 29.04], [-15.01, 1.95, 28.75], [-1.04, 3.85, 27.49], [-3.42, 2.92, 27.15], [-13.55, 3.86, 26.79], [-15.06, 1.95, 25.58], [-1.94, 2.9, 25.23], [-0.45, 4.96, 24.89], [-13.62, 3.85, 23.66], [-0.49, 2.91, 23.29], [-2.87, 3.87, 22.95], [-0.54, 5.0, 21.7], [-14.52, 2.89, 21.37], [-1.42, 1.98, 21.04], [-2.94, 3.91, 19.8], [-13.05, 2.81, 19.35], [-15.38, 3.88, 19.27], [-4.07, 3.84, 31.16], [-2.54, 5.88, 31.02], [-4.9, 0.83, 30.54], [-6.41, 4.95, 29.4], [-1.04, 5.9, 29.04], [-3.38, 4.96, 28.75], [-4.91, 0.84, 27.49], [-7.3, 5.93, 27.15], [-1.92, 0.85, 26.79], [-3.44, 4.96, 25.58], [-5.81, 5.91, 25.23], [-4.32, 1.95, 24.89], [-1.99, 0.86, 23.65], [-4.36, 5.93, 23.29], [-6.74, 0.83, 22.95], [-4.42, 1.99, 21.71], [-2.89, 5.94, 21.36], [-5.29, 4.99, 21.05], [-6.84, 0.84, 19.83], [-1.41, 5.92, 19.37], [-3.75, 0.94, 19.22], [-7.94, 0.83, 31.16], [-6.41, 2.87, 31.02], [-8.78, 3.84, 30.54], [-10.29, 1.94, 29.4], [-4.92, 2.89, 29.04], [-7.26, 1.95, 28.75], [-8.79, 3.85, 27.49], [-11.17, 2.92, 27.15], [-5.8, 3.86, 26.79], [-7.32, 1.95, 25.58], [-9.69, 2.9, 25.23], [-8.2, 4.96, 24.89], [-5.86, 3.86, 23.64], [-8.23, 2.9, 23.3], [-10.62, 3.82, 22.96], [-8.29, 4.94, 21.71], [-6.78, 2.89, 21.37], [-9.16, 1.91, 21.06], [-10.74, 3.74, 19.85], [-5.29, 2.9, 19.41], [-7.67, 3.82, 19.21]], "largest_force_eV_per_A": 0.028}, "notes_on_the_results": {"known_limit": "Where a line on other endings gives only their values, their warnings weren't printed. Such an ending may have a field, charge in its bands, next to no gap or rearranged atoms, as about half of those in a test of junctions did. ", "warnings": ["The interface has rearranged, moving an atom of Sn in Ag₃Sn by 2.1 Å. The work includes that, and another search could end elsewhere."]}, "run_times": ["structure search with the learned potential PET-MAD and D3 (144 atoms): 321 s on 16 vCPUs (AMD EPYC).", "r²SCAN+rVV10 relaxation of a slab in our DFT code, 7 runs (60 to 144 atoms): 140 to 1,407 s each on 16 vCPUs (AMD EPYC, Intel Xeon).", "r²SCAN+rVV10 single point of a slab in our DFT code, 7 runs (60 to 144 atoms): 37 to 412 s each on 16 vCPUs (AMD EPYC, Intel Xeon)."]}